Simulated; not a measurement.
{"formula": "C14H19NO", "space_group": "Pc", "property": "spin–orbit splittings at the band edges", "method": {"name": "r²SCAN with spin–orbit coupling", "program": "dft", "known_error": "In our tests on 11 semiconductors with no atom heavier than tellurium, r²SCAN's split-off energies were typically 5% under the measured ones (in Carrier and Wei, arXiv:cond-mat/0403409), while its gaps are usually too narrow, and its spin splittings have had only one test against measurement (Sakano et al., arXiv:1205.3005)."}, "notes": ["The bands, and so the gap, were made self-consistent with spin–orbit coupling, with no atom moved.", "Coordinates of k are in the reciprocal axes of the conventional cell.", "The remaining notes are on the crystal's structure and ground state.", "In a crystal of molecules, the gap in r²SCAN+rVV10 was typically 35 to 45% narrower than by G₀W₀ in our tests."], "structure": {"cell": {"a": 5.013, "b": 8.875, "c": 13.496, "beta": 106.95}, "sites": [["C", "2a", 0, 0.0201, 0], ["C", "2a", 0.0874, 0.0906, 0.0906], ["C", "2a", 0.1697, 0.091, 0.4603], ["C", "2a", 0.194, 0.4546, 0.786], ["C", "2a", 0.1956, 0.3472, 0.8611], ["C", "2a", 0.248, 0.2292, 0.5318], ["C", "2a", 0.3711, 0.0712, 0.1669], ["C", "2a", 0.4209, 0.4494, 0.2974], ["C", "2a", 0.4238, 0.6651, 0.716], ["C", "2a", 0.4189, 0.0896, 0.7089], ["C", "2a", 0.4246, 0.3354, 0.9485], ["C", "2a", 0.4808, 0.7983, 0.1323], ["C", "2a", 0.6491, 0.4611, 0.3857], ["C", "2a", 0.6507, 0.432, 0.961], ["H", "2a", 0.0187, 0.2725, 0.8519], ["H", "2a", 0.0156, 0.4629, 0.7173], ["H", "2a", 0.0599, 0.2702, 0.549], ["H", "2a", 0.1501, 0.1562, 0.3185], ["H", "2a", 0.2383, 0.1256, 0.7328], ["H", "2a", 0.2481, 0.3546, 0.1472], ["H", "2a", 0.3156, 0.3178, 0.488], ["H", "2a", 0.366, 0.0367, 0.4579], ["H", "2a", 0.425, 0.2506, 1.0062], ["H", "2a", 0.5317, 0.0926, 0.127], ["H", "2a", 0.5351, 0.3098, 0.6721], ["H", "2a", 0.5942, 0.157, 0.3047], ["H", "2a", 0.5989, 0.0882, 0.7784], ["H", "2a", 0.6146, 0.3481, 0.1918], ["H", "2a", 0.6677, 0.1633, 0.6129], ["H", "2a", 0.8266, 0.3873, 0.3939], ["H", "2a", 0.8314, 0.4224, 0.0285], ["H", "2a", 0.789, 0.0388, 0.9504], ["H", "2a", 0.9452, 0.1649, 0.1147], ["O", "2a", 0.0145, 0.1327, 0.358], ["N", "2a", 0.4056, 0.1797, 0.2522]], "relaxed_in": "r²SCAN+rVV10", "starting_structure": "a measured one from the Crystallography Open Database"}, "values": {"r²SCAN_gap_without_the_coupling_eV": 4.25, "r²SCAN_gap_with_the_coupling_eV": 4.24, "valence_top_at": "near k = (0.5, 0.33, −0.17)", "conduction_bottom_at": "Γ", "valence_spin_splitting_meV": 2, "conduction_spin_splitting_meV": 0, "conduction_spin_splitting_coefficient_α_eV_Å": "under 0.05"}, "ground_state": {"method": "r²SCAN+rVV10", "program": "dft", "energy_above_hull_meV_per_atom": 147, "magnetic_order": "none"}, "notes_on_the_results": {"notes": ["Without the coupling, neither edge is a threefold level that lies clear of the other bands, so no split-off energy is given.", "Spins at the valence edge: the band's two branches lie 1.7 meV apart. The edge lies 0.143 Å⁻¹ from the zone-boundary point k = (0.5, 0.5, 0), where time reversal makes them meet, and 8.9 meV higher than the band there. That is more than the splitting, so the edge has been moved by something else, and no linear coefficient describes it.", "Spins at the conduction edge: the band's two branches lie within 1 meV of each other. Near Γ they have no splitting that is linear in k, or one with a coefficient under 0.05 eV Å."]}, "run_times": {"this_property": ["r²SCAN single point, 2 runs (70 atoms): 10 s (20 k-points) and 24 s (72 k-points) on 16 vCPUs (AMD EPYC).", "r²SCAN single point with band energies, 2 runs (70 atoms, 20 k-points): 17 s (bands at 16 k-points) and 21 s (bands at 54 k-points) on 16 vCPUs (AMD EPYC).", "r²SCAN+SOC single point with band energies (70 atoms, 20 k-points, with a search for the band edges over many further k-points): 2.3 min on 16 vCPUs (AMD EPYC).", "Together these used 56 vCPU-minutes."]}}